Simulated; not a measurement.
{"material": "amorphous SiO₂/largely crystalline HfO₂ with an oxide layer of 75% Po and 25% Ta", "family": "dipole layers between amorphous silica and largely crystalline hafnia", "design": {"dopant": "Po", "codopant": "Ta", "share": 25}, "added_cations_1e14_per_cm2": {"Po": 5.44, "Ta": 1.81}, "method": "Learned potentials made this structure. NEP89 quenched the two films, and PET-MAD relaxed them, and then, with every mass set to 25 u, melted the middle of the stack at 5000 K, held it at 3200 K for 4.5 ps, cooled it to 1400 K in 9 ps and then to 100 K, and relaxed it. r²SCAN at 500 eV (PAW, Γ point, dipole correction) then relaxed it for up to 12 steps, towards 0.12 eV/Å. Atoms tagged 0 stayed where the potentials put them, and those tagged 2 moved as one body. The undoped stacks' and crystalline oxides' values were calculated beforehand in the DFT code, with the same PAW files. A threshold shift is the vacuum step of a blank, which is the same stack with a layer of HfO₂, less this stack's.", "check_against_measurements": "This method missed its check: for six elements, differences between mean shifts were 0.32 V off, where 0.25 was allowed and predicting no change gives 0.44. That supports a large change's direction, and not its size. The other quantities are unchecked. No measured shift was compared for Po.", "limits": "There is no silicon channel, gate metal or fixed charge, and the layer was put at the interface by hand. The potentials have no explicit long-range electrostatics. PET-MAD's energies favour large dipoles more than r²SCAN's do, so it probably exaggerates differences between layers. The slab's free faces can set its gap. The melt's height is fixed by an assumed volume for each oxide, which the added thickness mostly repeats.", "note": "This is one small glass. Its step scatters from glass to glass by 0.6 to 1.2 V, depending on the layer, so only the mean of many is a prediction. A state's shares are as the DFT code divides it among the atoms, and another division would give other shares.", "zero_of_the_shifts": "The blank only adds HfO₂ to HfO₂, which should shift nothing, yet its vacuum step lies 0.26 ± 0.05 V from that of the stack with no layer, for an unknown cause. So the zero of these shifts is unsure by about that much, and those from the blank were mostly more negative than the measured ones.", "threshold_shift_of_all_cells_V": {"mean": -0.857, "standard_error": 0.063, "cells": 126, "mean_from_the_stack_with_no_layer": -0.587}, "r2SCAN": {"vacuum_step_hafnia_less_silica_eV": -1.336, "slab_gap_eV": 3.771, "highest_filled_state_shares": {"O": 0.94, "Si": 0.01, "Hf": 0.02, "Po": 0.03, "Ta": 0.0}, "lowest_empty_state_shares": {"O": 0.47, "Si": 0.02, "Hf": 0.05, "Po": 0.39, "Ta": 0.07}, "threshold_shift_V": -0.253, "largest_force_left_eV_per_angstrom": 0.12, "dopants": {"Po": {"effective_coordination_number": 3.96, "oxygen_bond_angstrom": 2.109, "share_of_its_oxygens_on_Si": 0.21, "share_of_its_oxygens_on_Hf": 0.67}, "Ta": {"effective_coordination_number": 5.12, "oxygen_bond_angstrom": 1.936, "share_of_its_oxygens_on_Si": 0.1, "share_of_its_oxygens_on_Hf": 0.5}}, "Si_O_Si_bridges": 44, "oxygens_on_one_Si": 8, "O_O_bonds": 0}, "structure_from_the_learned_potentials": {"cell_angstrom": [10.5, 10.5, 30.0], "elements": "O Si O O Si O O O O O O O Si Si O O Si Si O O Si O O O O O O Si Si O Si Si O Si Si Si O Si O O O Si Si O O O O O Si Si O O Si Si O O O O O O Si O O O O Si O O O O Si O O O O Hf O O Hf O O O O O O O Hf O O O O O O Hf O O O O Hf O O O Hf Hf O O Hf Hf O O O O O O O O Hf O Hf O Hf Hf O Hf O Hf O Hf O Hf Hf O Hf O O Hf O Hf Hf O O Hf O Hf Po O O O Ta O O O O O Po O O Po Ta O O O O Po O O O Po Po", "tags": "1110101000100111000001001001111110110001010111110001001000010100101100101222221122111122212121221122121111222111111212221222212121112121222112111111111111111111111111111", "positions_angstrom": [[2.123, 4.142, 10.526], [1.157, 8.909, 13.751], [10.148, 4.288, 10.058], [10.174, 3.996, 5.421], [4.231, 0.959, 10.712], [6.128, 1.006, 5.899], [5.654, 1.593, 10.346], [4.032, 7.667, 8.522], [0.287, 7.834, 7.737], [8.171, 8.088, 8.087], [4.282, 9.903, 10.265], [9.475, 1.37, 5.812], [5.433, 10.312, 6.794], [3.409, 3.665, 9.683], [9.824, 8.625, 10.095], [9.271, 0.076, 11.797], [9.619, 8.668, 8.487], [2.504, 10.096, 7.055], [2.319, 4.42, 5.8], [2.261, 8.677, 6.253], [0.765, 8.012, 6.193], [6.777, 7.124, 10.063], [1.303, 0.606, 6.682], [10.314, 9.224, 5.582], [3.587, 6.073, 12.009], [5.412, 8.695, 6.476], [7.575, 3.194, 5.723], [9.218, 3.624, 13.259], [6.645, 7.417, 11.658], [4.71, 4.277, 10.473], [4.815, 5.036, 11.907], [8.153, 1.229, 11.568], [0.975, 6.149, 11.62], [4.936, 7.294, 7.218], [2.318, 7.032, 11.829], [0.736, 4.59, 11.219], [6.409, 2.52, 8.025], [6.594, 1.3, 9.087], [6.242, 6.45, 7.666], [3.283, 2.023, 9.888], [8.523, 5.543, 8.645], [9.388, 8.962, 11.631], [10.264, 0.127, 6.466], [7.986, 1.202, 9.922], [0.205, 3.858, 12.569], [6.166, 5.912, 12.162], [8.473, 2.729, 12.08], [6.942, 0.737, 12.559], [9.132, 2.937, 6.13], [0.816, 5.0, 6.054], [6.099, 10.469, 8.276], [2.462, 7.985, 10.544], [6.217, 2.586, 6.4], [9.75, 4.507, 8.519], [6.03, 6.051, 16.206], [9.269, 3.171, 7.734], [0.504, 5.069, 7.652], [4.152, 6.164, 6.342], [0.719, 6.55, 5.489], [6.782, 7.624, 14.367], [3.755, 4.588, 6.572], [6.337, 3.479, 15.198], [2.544, 9.824, 8.647], [3.454, 4.271, 8.136], [4.803, 1.28, 15.113], [7.463, 6.754, 8.658], [9.3, 2.591, 14.557], [2.363, 7.963, 13.167], [3.888, 0.28, 6.652], [4.923, 3.544, 6.074], [3.387, 8.785, 9.521], [9.679, 10.195, 7.929], [6.548, 3.768, 20.29], [2.819, 2.355, 22.559], [0.093, 2.347, 22.753], [4.223, 7.596, 23.049], [2.851, 0.598, 24.51], [8.103, 0.598, 24.51], [10.057, 4.188, 18.252], [9.46, 0.403, 17.076], [0.087, 5.843, 22.758], [8.097, 4.097, 24.524], [6.645, 0.976, 20.46], [3.295, 2.395, 18.939], [9.16, 5.944, 18.853], [3.763, 4.14, 16.229], [9.47, 4.093, 23.049], [2.847, 4.095, 24.519], [0.412, 0.592, 24.568], [6.828, 10.378, 15.915], [2.81, 5.841, 22.562], [5.705, 1.913, 18.045], [8.06, 5.841, 22.563], [7.95, 5.985, 20.504], [8.07, 2.357, 22.563], [0.094, 9.341, 22.75], [4.126, 0.57, 20.886], [1.388, 4.764, 19.453], [1.561, 2.346, 24.141], [8.1, 7.594, 24.514], [9.408, 7.337, 20.962], [5.658, 7.601, 24.579], [7.866, 6.166, 15.358], [8.089, 2.495, 20.41], [4.249, 8.805, 15.614], [9.228, 4.135, 20.895], [4.223, 4.098, 23.048], [6.812, 2.349, 24.146], [5.34, 9.346, 22.757], [3.864, 4.058, 20.928], [9.183, 0.607, 20.694], [8.741, 7.61, 16.395], [6.855, 7.617, 20.424], [3.5, 9.127, 18.457], [4.13, 0.859, 12.345], [0.408, 7.595, 24.574], [2.261, 8.55, 16.858], [5.663, 0.598, 24.571], [9.475, 7.592, 23.046], [5.656, 4.097, 24.578], [0.009, 7.542, 19.167], [4.229, 0.599, 23.045], [2.848, 7.594, 24.516], [6.807, 5.846, 24.149], [5.344, 2.35, 22.756], [2.967, 6.002, 20.433], [5.336, 5.849, 22.762], [7.435, 9.536, 20.351], [2.818, 9.345, 22.56], [2.965, 9.403, 20.345], [8.187, 9.377, 17.046], [0.43, 2.317, 18.814], [1.56, 9.342, 24.141], [8.977, 9.11, 19.049], [8.07, 9.345, 22.562], [5.071, 2.318, 19.976], [0.406, 4.093, 24.575], [9.48, 0.594, 23.044], [6.81, 9.346, 24.143], [1.609, 7.624, 20.348], [1.248, 6.778, 17.723], [1.556, 5.841, 24.145], [4.044, 7.636, 20.962], [10.361, 0.346, 18.96], [5.103, 0.14, 17.122], [2.574, 2.555, 14.465], [8.073, 8.101, 12.011], [8.574, 5.012, 13.773], [4.427, 3.107, 14.823], [5.472, 8.462, 12.09], [10.45, 8.527, 12.751], [0.949, 8.629, 15.304], [6.619, 9.621, 18.393], [0.98, 4.176, 16.861], [5.483, 10.169, 13.422], [2.424, 0.196, 16.469], [1.492, 0.009, 13.597], [4.839, 6.984, 14.864], [2.521, 5.253, 17.298], [8.636, 4.502, 16.595], [4.631, 3.997, 13.145], [8.57, 2.763, 18.488], [3.748, 5.694, 18.648], [1.874, 2.686, 20.301], [0.802, 9.201, 18.226], [2.991, 6.666, 16.105], [1.493, 0.36, 20.208], [1.255, 1.251, 15.224], [7.899, 2.606, 16.19]]}, "structure_after_r2SCAN": {"cell_angstrom": [10.5, 10.5, 30.0], "elements": "O Si O O Si O O O O O O O Si Si O O Si Si O O Si O O O O O O Si Si O Si Si O Si Si Si O Si O O O Si Si O O O O O Si Si O O Si Si O O O O O O Si O O O O Si O O O O Si O O O O Hf O O Hf O O O O O O O Hf O O O O O O Hf O O O O Hf O O O Hf Hf O O Hf Hf O O O O O O O O Hf O Hf O Hf Hf O Hf O Hf O Hf O Hf Hf O Hf O O Hf O Hf Hf O O Hf O Hf Po O O O Ta O O O O O Po O O Po Ta O O O O Po O O O Po Po", "tags": "1110101000100111000001001001111110110001010111110001001000010100101100101222221122111122212121221122121111222111111212221222212121112121222112111111111111111111111111111", "positions_angstrom": [[2.192, 4.053, 10.488], [1.237, 8.789, 13.669], [10.187, 4.274, 10.049], [10.174, 3.996, 5.421], [4.249, 0.908, 10.702], [6.128, 1.006, 5.899], [5.682, 1.543, 10.371], [4.032, 7.667, 8.522], [0.287, 7.834, 7.737], [8.171, 8.088, 8.087], [4.274, 9.83, 10.314], [9.475, 1.37, 5.812], [5.433, 10.312, 6.794], [3.455, 3.587, 9.625], [9.89, 8.554, 10.072], [9.383, 0.008, 11.733], [9.619, 8.668, 8.487], [2.504, 10.096, 7.055], [2.319, 4.42, 5.8], [2.261, 8.677, 6.253], [0.765, 8.012, 6.193], [6.785, 7.114, 10.06], [1.303, 0.606, 6.682], [10.314, 9.224, 5.582], [3.707, 6.005, 11.896], [5.412, 8.695, 6.476], [7.575, 3.194, 5.723], [9.396, 3.38, 13.173], [6.724, 7.314, 11.674], [4.79, 4.177, 10.366], [4.912, 4.94, 11.782], [8.222, 1.111, 11.5], [1.067, 6.01, 11.668], [4.936, 7.294, 7.218], [2.399, 6.927, 11.769], [0.815, 4.476, 11.187], [6.409, 2.52, 8.025], [6.594, 1.3, 9.087], [6.242, 6.45, 7.666], [3.334, 1.945, 9.813], [8.523, 5.543, 8.645], [9.46, 8.894, 11.595], [10.264, 0.127, 6.466], [8.005, 1.127, 9.869], [0.371, 3.614, 12.488], [6.284, 5.756, 12.059], [8.547, 2.606, 12.004], [7.031, 0.575, 12.488], [9.132, 2.937, 6.13], [0.816, 5.0, 6.054], [6.099, 10.469, 8.276], [2.435, 7.9, 10.491], [6.217, 2.586, 6.4], [9.75, 4.507, 8.519], [6.201, 5.888, 16.169], [9.269, 3.171, 7.734], [0.504, 5.069, 7.652], [4.152, 6.164, 6.342], [0.719, 6.55, 5.489], [7.053, 7.206, 14.153], [3.755, 4.588, 6.572], [6.551, 3.336, 14.999], [2.544, 9.824, 8.647], [3.454, 4.271, 8.136], [5.112, 1.099, 15.016], [7.463, 6.754, 8.658], [9.472, 2.303, 14.434], [2.463, 7.88, 13.084], [3.888, 0.28, 6.652], [4.923, 3.544, 6.074], [3.363, 8.758, 9.514], [9.679, 10.195, 7.929], [6.953, 3.454, 19.981], [3.158, 1.938, 22.21], [0.432, 1.93, 22.405], [4.562, 7.179, 22.7], [3.19, 0.181, 24.161], [8.442, 0.182, 24.161], [10.351, 3.782, 18.02], [9.828, -0.018, 16.757], [0.426, 5.426, 22.409], [8.436, 3.68, 24.176], [6.972, 0.575, 20.202], [3.648, 1.924, 18.68], [9.455, 5.553, 18.578], [3.976, 3.906, 16.03], [9.809, 3.676, 22.7], [3.186, 3.678, 24.17], [0.751, 0.175, 24.22], [7.056, 9.992, 15.632], [3.149, 5.424, 22.213], [6.095, 1.58, 17.82], [8.399, 5.424, 22.215], [8.175, 5.535, 20.164], [8.409, 1.94, 22.214], [0.433, 8.924, 22.401], [4.433, 0.15, 20.554], [1.706, 4.497, 19.038], [1.9, 1.929, 23.792], [8.439, 7.177, 24.166], [9.673, 6.954, 20.647], [5.997, 7.184, 24.23], [8.046, 5.81, 15.275], [8.42, 2.071, 20.104], [4.513, 8.57, 15.42], [9.638, 3.677, 20.511], [4.562, 3.68, 22.7], [7.151, 1.932, 23.797], [5.678, 8.929, 22.408], [4.239, 3.662, 20.584], [9.531, 0.221, 20.394], [9.011, 7.242, 16.208], [7.156, 7.199, 20.073], [3.899, 8.818, 18.155], [4.179, 0.837, 12.334], [0.747, 7.178, 24.225], [2.527, 8.292, 16.611], [6.002, 0.18, 24.222], [9.814, 7.175, 22.697], [5.995, 3.68, 24.229], [0.262, 7.184, 18.926], [4.568, 0.182, 22.696], [3.187, 7.177, 24.167], [7.146, 5.43, 23.8], [5.683, 1.933, 22.407], [3.273, 5.604, 20.108], [5.675, 5.432, 22.414], [7.752, 9.114, 20.05], [3.156, 8.928, 22.212], [3.198, 8.989, 20.01], [8.466, 9.04, 16.728], [0.858, 1.938, 18.466], [1.899, 8.925, 23.792], [9.296, 8.756, 18.721], [8.408, 8.928, 22.213], [5.406, 1.951, 19.712], [0.745, 3.676, 24.226], [9.819, 0.177, 22.695], [7.149, 8.929, 23.794], [1.9, 7.208, 20.078], [1.446, 6.541, 17.394], [1.895, 5.424, 23.796], [4.34, 7.255, 20.606], [10.664, 0.02, 18.656], [5.374, -0.22, 16.949], [2.8, 2.28, 14.319], [8.121, 8.085, 11.953], [8.798, 4.773, 13.697], [4.606, 2.898, 14.628], [5.514, 8.287, 12.154], [10.503, 8.41, 12.714], [1.079, 8.452, 15.218], [6.921, 9.271, 18.116], [1.182, 3.865, 16.543], [5.526, 10.078, 13.343], [2.674, -0.065, 16.265], [1.521, -0.104, 13.543], [5.097, 6.716, 14.705], [2.683, 5.013, 17.058], [8.768, 4.122, 16.489], [4.734, 3.897, 13.015], [8.96, 2.217, 18.181], [4.028, 5.419, 18.31], [2.23, 2.2, 20.032], [1.266, 8.907, 18.207], [3.203, 6.427, 15.839], [1.795, 0.104, 20.038], [1.457, 1.09, 15.184], [7.994, 2.301, 15.988]]}, "run_times": ["melt and quench of 2 cells with the learned potential PET-MAD, 64 runs (169 atoms): 2,143 to 4,948 s each on 4 vCPUs (AMD EPYC, Intel Xeon).", "r²SCAN relaxation, 128 runs (169 atoms): 543 to 2,041 s each on 16 vCPUs (AMD EPYC, Intel Xeon).", "HSE06 single point, 4 runs (169 atoms): 779 to 1,603 s each on 16 vCPUs (AMD EPYC)."]}